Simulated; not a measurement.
{"formula": "La3Ir3O11", "space_group": "Pn-3", "property": "magnetic moments under pressure", "method": {"name": "r²SCAN, from cells of slightly less and more volume with the shape and atoms relaxed, at 0 K", "program": "dft", "known_error": "In our tests of r²SCAN on three strongly magnetic metals, the net moment's fall with pressure was within 12% of the measured one in two of them, but three times too small in YFe₂, and in 29 crystals whose d ln m/d ln V was 1 or more, another meta-GGA found no magnetic order in half, and typically differed by a factor of two in the rest."}, "notes": ["The values leave out spin–orbit coupling.", "The remaining notes are on the crystal's structure and ground state.", "Without a U, r²SCAN can turn an insulating oxide or halide with moments into a metal.", "The magnetic orders were compared without spin–orbit coupling, which is strong on Ir, and can change which is lowest.", "r²SCAN can give a metal moments that are too large, or that the real one lacks, and can choose the wrong order."], "caution": "Some of these results are doubtful; see the notes after them.", "values": {"log_moment_slope_with_log_volume": 1.84, "hydrostatic_bulk_modulus_GPa": 162}, "structure": {"origin_choice": 2, "cell": {"a": 9.501}, "sites": [["La", "4b", 0, 0, 0], ["La", "8e", 0.3863, 0.3863, 0.3863], ["Ir", "12g", 0.0926, 0.75, 0.25], ["O", "8e", 0.1444, 0.1444, 0.1444], ["O", "12f", 0.614, 0.25, 0.25], ["O", "24h", 0.042, 0.0852, 0.747]], "relaxed_in": "r²SCAN", "starting_structure": "a measured one from the Crystallography Open Database"}, "ground_state": {"method": "r²SCAN", "program": "dft", "energy_above_hull_meV_per_atom": 0, "magnetic_order": "ferrimagnetic", "kind_of_order_is_decided_in_this_method": false}, "notes_on_the_results": {"notes": ["With 2% less and more volume (steps of 0.02 in ln V), and the shape and atoms relaxed, in the same magnetic order, the pressure changes by +3.40 and −3.09 GPa, which is a bulk modulus of 162 GPa.", "The integral of the spin density's size, which is 0.14 μB per atom, changes by −3.83% when squeezed and by +3.52% when stretched, so d ln m/d ln V is 1.84. The net moment changes by −0.002 and 0.000 μB per formula unit.", "Its elastic constants didn't settle whether the structure is mechanically stable, and these results are for it with its symmetry kept.", "The remaining notes are on the crystal's structure and ground state.", "The magnetic order is undecided, since the lowest states are too close to rank with confidence.", "Spin–orbit coupling takes the ground state's density of states at the Fermi level from 0.24 to 0.29 per eV per atom.", "Spin–orbit coupling takes the ground state's largest spin moment from 0.44 to 0.14 μB."]}, "run_times": {"this_property": ["r²SCAN relaxation in a fixed cell, 3 runs (68 atoms, 108 k-points, spin-polarised): from 2.6 min (3 steps) to 5.0 min (6 steps) on 16 vCPUs (AMD EPYC), summing to 12 min."]}}